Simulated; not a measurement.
{"formula": "BaCa(O2)2", "space_group": "P-1", "property": "lattice thermal conductivity", "of": {"temperature_K": 300}, "method": {"name": "harmonic phonons by finite displacements in r²SCAN", "program": "Our DFT code for the forces and phonopy 4.13 for the interpolation, with our own scripts for the force constants and sums", "known_error": "In our tests of r²SCAN, 11 of 136 crystals with a measured structure had an imaginary mode, and in 7 crystals whose lowest mode was at 20i to 73i cm⁻¹, VASP's lay within 9 cm⁻¹ of it."}, "notes": ["Wavevectors q are in the reciprocal axes of the conventional cell.", "The remaining notes are on the crystal's structure and ground state.", "The gap in r²SCAN is typically 20 to 30% too narrow, by our tests."], "values": {"conductivity_W_per_m_K": null}, "structure": {"cell": {"a": 3.963, "b": 4.114, "c": 5.643, "alpha": 88.51, "beta": 87.45, "gamma": 80.05}, "sites": [["Ba", "1a", 0, 0, 0], ["Ca", "1h", 0.5, 0.5, 0.5], ["O", "2i", 0.0641, 0.1594, 0.4968], ["O", "2i", 0.4251, 0.4318, 0.8997]], "relaxed_in": "r²SCAN", "starting_structure": "a calculated one from the Open Quantum Materials Database"}, "ground_state": {"method": "r²SCAN", "program": "our DFT code", "energy_above_hull_meV_per_atom": 72, "magnetic_order": "none"}, "notes_on_the_results": {"notes": ["No conductivity was calculated, since the Boltzmann equation needs every phonon to be real.", "There are imaginary modes at 6 of the 12 wavevectors that were calculated. The lowest calculated mode is 114i cm⁻¹ at q = (1/2, 0, 1/2). It has 48% of its kinetic energy on Ca, 40% on O and 11% on Ba. So the crystal would distort at 0 K, unless zero-point motion prevents it. Heat can make such a structure stable, which harmonic phonons can't show."]}, "run_times": {"this_property": ["Our DFT code, r²SCAN single point, 97 runs: from 11 s (6 atoms, 192 k-points) to 29 s (12 atoms, 96 k-points) on 4 vCPUs (AMD EPYC), summing to 33 min.", "Our DFT code, r²SCAN single point, 36 runs (24 atoms, 48 k-points): 10 to 18 s each on 16 vCPUs (AMD EPYC), summing to 7.7 min.", "Our DFT code, r²SCAN DFPT permittivity and Born charges with their ground state (6 atoms, 100 k-points, further k-points of its own for the field's response): 9 s on 16 vCPUs (AMD EPYC).", "phonopy, phonon spectrum and thermal properties from given force constants (6 atoms): 3 s on 4 vCPUs (AMD EPYC).", "phonopy, phonon density of states from given force constants (6 atoms): 2 s on 4 vCPUs (AMD EPYC).", "Together these used 4.3 vCPU-hours."]}}